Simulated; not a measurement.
{"material": "FeSn with Ni on 4 of 12 Fe sites and Zn on 4 of 12 Sn sites", "family": "alloyed compounds of solder joints and wire bonds", "design": {"compound": "FeSn", "pad_additive": "Ni", "pad_percent": 30, "solder_additive": "Zn", "solder_percent": 30}, "formula": "Fe2NiSn2Zn", "started_from": "a measured structure of the plain compound (Physica B and C (Netherland) 138, 55, 1986; Crystallography Open Database 1523159)", "space_group_of_that_start": "P6/mmm", "method": "r²SCAN, at 0 K, with the cell and atoms relaxed and without spin–orbit coupling", "check_against_measurements": {"summary": "For plain compounds the change of volume passed its check against diffraction, where differences between two missed by 1.6 percentage points (root mean square, 106 crystals), or 2.1 for those of Fe and Co (19). So did an additive's effect on it in alloys without Fe or Co, missing by 0.8 in 10 series. The heat was compared with calorimetry on 52 crystals, and on 11 additions, whose effects it missed by 3.7 kJ for each mole of atoms, against a bar of 2.5, and the energy above rivals is unchecked.", "properties": {"change of volume": {"bar": "missed, with an error in an additive's effect of 1.01 percentage points in alloys with Fe or Co, the only ones that missed, against a bar of 1 and 1.7 for predicting no change", "least_change_taken_as_resolved": "2.2 percentage points"}, "heat of reaction": {"bar": "missed, with an error in a change of 11 kJ for each mole of atoms, against a bar of 8 and 27 for predicting no change", "least_change_taken_as_resolved": "11.1 kJ/mol of atoms"}}}, "warnings": "The compound is in the lowest of the ordered structures that were tried, which isn't always the one that is known, and it may form only when hot or under pressure. Most measured compounds of Cu, Ni, Fe and Co give out more heat than is calculated, so a positive heat needn't mean that one doesn't form. The rivals are the elements and a list of binary compounds, calculated in the same way, with no solid solutions or ternary compounds. Phonons aren't tested.", "volume_change_on_forming_from_the_solid_elements_percent": -2.53, "heat_of_formation_kJ_per_mole_of_atoms": -0.85, "energy_above_its_rivals_kJ_per_mole_of_atoms": 9.85, "rivals_lowest_mixture_by_shares_of_the_atoms": {"Fe": 0.333, "Sn": 0.152, "Ni2Zn11": 0.197, "Ni3Sn4": 0.318}, "largest_move_of_an_atom_on_relaxing_angstrom": 0.12, "largest_strain_of_the_cells_shape_percent": 1.3, "passes_the_test_of_stability": false, "test_of_stability": "On relaxing, no atom moves by over 0.6 Å and the cell's shape strains by at most 12%. The crystal also lies at most 5 kJ for each mole of atoms above its rivals, or, if the compound without additives already lies above its own rivals, at most 5 kJ more than that.", "volume_cubic_angstrom_per_atom": 16.83, "density_g_per_cm3": 7.781, "structure_before_relaxing": {"cell_angstrom": [[4.9694, -4.3796, 0.0], [4.9694, 4.3796, 0.0], [-4.7926, 0.0, 8.707]], "symbols": ["Fe", "Fe", "Fe", "Sn", "Sn", "Zn", "Fe", "Ni", "Fe", "Sn", "Sn", "Zn", "Fe", "Fe", "Ni", "Sn", "Sn", "Zn", "Ni", "Fe", "Ni", "Sn", "Sn", "Zn"], "fractional_positions": [[0.375, 0.125, 0.5], [0.125, 0.875, 0.25], [0.75, 0.0, 0.125], [-0.0, 0.25, 0.375], [0.04167, 0.95833, 0.0], [0.45833, 0.04167, 0.25], [0.625, 0.375, 0.25], [0.375, 0.125, 0.0], [-0.0, 0.25, 0.875], [0.25, 0.5, 0.125], [0.29167, 0.20833, 0.75], [0.70833, 0.29167, 0.0], [0.125, 0.875, 0.75], [0.875, 0.625, 0.5], [0.5, 0.75, 0.375], [0.75, 0.0, 0.625], [0.79167, 0.70833, 0.25], [0.20833, 0.79167, 0.5], [0.875, 0.625, 0.0], [0.625, 0.375, 0.75], [0.25, 0.5, 0.625], [0.5, 0.75, 0.875], [0.54167, 0.45833, 0.5], [0.95833, 0.54167, 0.75]]}, "structure_after_relaxing": {"cell_angstrom": [[5.038, -4.5312, 0.0114], [5.038, 4.5312, 0.0114], [-4.8386, -0.0, 8.8359]], "symbols": ["Fe", "Fe", "Fe", "Sn", "Sn", "Zn", "Fe", "Ni", "Fe", "Sn", "Sn", "Zn", "Fe", "Fe", "Ni", "Sn", "Sn", "Zn", "Ni", "Fe", "Ni", "Sn", "Sn", "Zn"], "fractional_positions": [[0.37463, 0.12085, 0.49787], [0.1296, 0.88472, 0.25554], [0.75549, 0.0152, 0.13543], [0.0098, 0.25818, 0.38851], [0.04021, 0.95979, -0.0], [0.46027, 0.03967, 0.24946], [0.63454, 0.36779, 0.24956], [0.38195, 0.12291, 0.00317], [-0.0152, 0.24451, 0.86457], [0.24546, 0.49222, 0.11774], [0.28964, 0.21551, 0.75391], [0.70968, 0.29032, -0.0], [0.11528, 0.8704, 0.74446], [0.87915, 0.62537, 0.50213], [0.48405, 0.74408, 0.36712], [0.74182, -0.0098, 0.61149], [0.78449, 0.71036, 0.24609], [0.20696, 0.79304, 0.5], [0.87709, 0.61805, -0.00317], [0.63221, 0.36546, 0.75044], [0.25592, 0.51595, 0.63288], [0.50778, 0.75454, 0.88226], [0.53886, 0.46114, 0.5], [0.96033, 0.53973, 0.75054]]}, "additives_sites": "One ordered arrangement, the lowest that the learned potential PET-MAD found on relaxing candidates. It also gave the starting volume.", "moments_from_a_parallel_start_bohr_magnetons": [2.45, 2.61, 2.46, -0.09, -0.05, -0.05, 2.57, 0.17, 2.46, -0.06, -0.05, -0.06, 2.61, 2.45, 0.26, -0.09, -0.05, -0.05, 0.17, 2.57, 0.26, -0.06, -0.04, -0.05], "run_times": ["search of arrangements with the learned potential PET-MAD (24 atoms): 146 s on 16 vCPUs (AMD EPYC).", "r²SCAN relaxation of the cell, 2 runs (24 atoms): 1,725 to 4,678 s each on 16 vCPUs (AMD EPYC, Intel Xeon).", "r²SCAN relaxation of the cell, 2 runs (24 atoms): 409 to 562 s each on 60 vCPUs (AMD EPYC)."]}